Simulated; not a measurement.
{"formula": "Al", "space_group": "Fm-3m", "property": "sound speeds, the Debye temperature, and rough estimates of the thermal conductivity", "method": {"name": "Christoffel's equation for sound, starting from the crystal as relaxed in revTPSS", "program": "VASP 6.6.1", "run_in": "revTPSS", "by_quantity": ["Debye temperature, longitudinal speed of sound, transverse speed of sound: revTPSS, from the elastic constants"], "in_general": "The elastic constants, from strained cells in the ground state's own method, give the speeds and the Debye temperature. Cahill's model gives the conductivity of a glass, and Slack's formula a rough one for the crystal, with no scattering calculated and the anharmonicity guessed from Poisson's ratio. In our test on 51 measured crystals, with r²SCAN's elastic constants, Slack's was typically off by a factor of 2.6, either way. The ground state's own program gives the stresses. Our own scripts fit the elastic constants to them, and apply the published formulas."}, "structure": {"cell": {"a": 4.006}, "sites": [["Al", "4a", 0, 0, 0]], "relaxed_in": "revTPSS", "starting_structure": "a measured one from the Crystallography Open Database"}, "values": {"longitudinal_sound_speed_of_a_polycrystal_in_km/s": 6.99, "shear_sound_speed_of_a_polycrystal_in_km/s": 3.62, "Debye_mean_of_the_sound_speeds_in_km/s": 4.05, "highest_sound_speed_in_any_direction_in_km/s": 7.14, "lowest_sound_speed_in_any_direction_in_km/s": 3.32, "acoustic_impedance_of_a_polycrystal_in_MRayl": 19.5, "Debye_temperature_from_the_elastic_constants_in_K": 478, "least_lattice_thermal_conductivity_at_300_K_by_Cahill's_model_in_W/(m_K)": 1.04, "lattice_thermal_conductivity_at_300_K_by_Slack's_formula_in_W/(m_K)": null}, "notes_on_the_results": {"notes": ["Sound, from the elastic constants by VASP's revTPSS: in a polycrystal 6.99 km/s lengthwise and 3.62 in shear, from a bulk modulus of 87.4 GPa, a shear modulus of 36.5 GPa and a density of 2.79 g/cm³. Its acoustic impedance is 19.5 MRayl.", "The three waves' speeds in km/s are 6.79, 3.84 and 3.84 along a. Over all directions they range from 3.32 to 7.14.", "Debye temperature: 478 K, from a mean speed of 4.05 km/s, which is over the single crystal's directions and weights the slowest waves most.", "Cahill's model gives 1.04 W/(m K) at 300 K for the conductivity that its lattice would have as a glass, which is roughly the least that it could have.", "In revTPSS it is a metal, whose electrons carry and scatter heat, so Slack's estimate is left out."]}, "run_times": {"this_calculation": ["The learned potential PET-OMat, finite-difference Hessian to precondition DFT's relaxation, 2 runs (1 atom): 1 s each on 4 vCPUs (Intel Xeon).", "VASP, revTPSS relaxation in a fixed cell for the elastic constants, 2 runs (1 atom, 29×29×29 k-mesh, 1 step): 67 to 81 s each on 16 vCPUs (Intel Xeon).", "Together these used 40 vCPU-minutes."]}}